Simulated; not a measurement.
{"formula": "Ca4In2N", "space_group": "I4_1/amd", "property": "Seebeck coefficient against doping and temperature", "of": {"carriers": "holes"}, "method": {"name": "Boltzmann equation at a constant relaxation time, on HSE06's bands with spin–orbit coupling, as our own script fitted them to its levels and r²SCAN's", "program": "The DFT code and BoltzTraP2 26.3.1", "known_error": "In our tests on five undoped semimetals at 300 K, it had the wrong sign in two, and missed the measured coefficients by 8 to 79 μV/K, while it gave another, Fe₂VAl, a false gap of about 1 eV. In later tests with the DFT code on ScAs and WSi₂, whose bands overlap by over 1 eV, it had the right signs, and missed their small coefficients by up to 7 μV/K. Our only test on a doped crystal whose bands overlap by over 0.1 eV in r²SCAN was Cu₃SbSe₄, which is really a semiconductor, and there it missed measured coefficients by up to 370 μV/K. Our checks add no k-points between the lines that a note describes, so a value can occasionally be off by several times what they show, above all where many bands cross near an edge, as in a supercell."}, "notes": ["Each mass is that of one parabolic band with as many holes and the same conductivity or Seebeck coefficient. Those are of the holes alone, and count the undoped crystal's own among them.", "The values without an axis are for grains of all orientations side by side.", "While one sign of carrier conducts, the coefficient depends on how the relaxation time changes with energy, and not on its length. The second set of values has scattering in proportion to the density of states, which in doped crystals missed measurements by more, nearly always falling short, and sometimes had the wrong sign. Among undoped semimetals it had the measured sign in CoSi, NbP, NbAs, TaAs and ScAs, but on r²SCAN's bands not in Fe₂VAl.", "Doping only moves the Fermi level in the static crystal's bands, which is crude at 10²¹ per cm³. Phonon drag and polarons are left out, and whether the crystal can be so doped or so heated isn't calculated."], "caution": "Some of these results are doubtful; see the notes after them.", "values": {"net_doping_per_cm3": [1e+18, 1e+19, 1e+20, 1e+21], "seebeck_coefficient_microvolt_per_K": {"300 K": [6, 6, 6, 10], "600 K": [14, 14, 14, 15], "900 K": [22, 22, 22, 19]}, "seebeck_coefficient_with_scattering_by_density_of_states_microvolt_per_K": {"300 K": [-12, -12, -14, 0], "600 K": [-13, -13, -13, -5], "900 K": [-13, -13, -13, -13]}, "seebeck_coefficient_by_axis_microvolt_per_K": {"a": {"300 K": [6, 6, 6, 12], "600 K": [15, 15, 15, 17], "900 K": [22, 22, 22, 21]}, "c": {"300 K": [4, 3, 1, -7], "600 K": [10, 9, 8, 0], "900 K": [19, 18, 17, 5]}}, "conductivity_over_relaxation_time_1e18_per_ohm_m_s": {"300 K": [160, 160, 160, 170], "600 K": [160, 160, 160, 170], "900 K": [160, 160, 160, 170]}, "conductivity_over_relaxation_time_by_axis_1e18_per_ohm_m_s": {"a": {"300 K": [210, 210, 210, 230], "600 K": [210, 210, 210, 230], "900 K": [210, 210, 210, 230]}, "c": {"300 K": [54, 54, 54, 50], "600 K": [51, 51, 51, 51], "900 K": [48, 48, 49, 50]}}, "undoped_seebeck_coefficient_microvolt_per_K": {"300 K": 6, "600 K": 14, "900 K": 22}, "undoped_seebeck_coefficient_with_scattering_by_density_of_states_microvolt_per_K": {"300 K": -12, "600 K": -13, "900 K": -13}, "undoped_seebeck_coefficient_by_axis_microvolt_per_K": {"a": {"300 K": 6, "600 K": 15, "900 K": 22}, "c": {"300 K": 4, "600 K": 10, "900 K": 19}}, "undoped_conductivity_over_relaxation_time_1e18_per_ohm_m_s": {"300 K": 160, "600 K": 160, "900 K": 160}, "undoped_conductivity_over_relaxation_time_by_axis_1e18_per_ohm_m_s": {"a": {"300 K": 210, "600 K": 210, "900 K": 210}, "c": {"300 K": 54, "600 K": 51, "900 K": 48}}, "undoped_carriers_of_each_sign_per_cm3": {"300 K": 2.2e+21, "600 K": 2.2e+21, "900 K": 2.3e+21}, "fermi_level_below_the_valence_band_top_eV": {"300 K": [0.98, 0.98, 0.99, 1.08], "600 K": [0.97, 0.97, 0.98, 1.07], "900 K": [0.96, 0.96, 0.97, 1.06]}, "conductivity_mass_in_electron_masses": {"300 K": [0.6, 0.6, 0.61, 0.7], "600 K": [0.61, 0.62, 0.62, 0.7], "900 K": [0.63, 0.63, 0.64, 0.71]}, "seebeck_mass_in_electron_masses": {"300 K": [null, null, 0.57, 1.1], "600 K": [0.72, 0.72, 0.73, 0.86], "900 K": [0.73, 0.74, 0.74, 0.76]}, "highest_power_factor_over_relaxation_time_1e10_W_per_m_K2_s": {"300 K": 1.7, "600 K": 3.9, "900 K": 7.4}, "doping_at_that_power_factor_per_cm3": {"300 K": 1e+21, "600 K": 1e+21, "900 K": 1e+17}, "seebeck_coefficient_at_that_power_factor_microvolt_per_K": {"300 K": 10, "600 K": 15, "900 K": 22}, "overlap_of_these_bands_eV": 2.16}, "structure": {"origin_choice": 2, "cell": {"a": 4.9, "c": 28.987}, "sites": [["Ca", "8e", 0, 0.25, 0.1242], ["Ca", "8e", 0, 0.25, 0.7939], ["In", "8e", 0, 0.25, 0.2847], ["N", "4a", 0, 0.75, 0.125]], "relaxed_in": "r²SCAN", "starting_structure": "a calculated one from the Materials Project"}, "ground_state": {"method": "r²SCAN", "program": "dft", "energy_above_hull_meV_per_atom": 0, "magnetic_order": "none"}, "notes_on_the_results": {"notes": ["The bands are r²SCAN's, corrected by a fit to HSE06's own levels at 36 k-points. Near the edges the fit misses a point that is left out of it by about 6 meV, on average.", "The bands have an overlap of 2.16 eV, against an overlap of 1.81 eV in r²SCAN with spin–orbit coupling. A narrow gap or an overlap can change much with the method, and these results with it.", "The sums count the calculated bands' states within 1.2 eV of the band edges, with BoltzTraP2's limit on the Fermi function's argument (fd._FD_XMAX) set to 60. For the second set, our script finds the mean squared velocity at each energy in bins of 0.005 meV, on up to eight randomly shifted k-meshes.", "BoltzTraP2 interpolated the bands from 1,399 k-points that symmetry leaves distinct, and misses further points in and around the overlap by about 4 meV. The crystal's lattice planes lie up to 14.5 Å apart, so each k-point near a band edge was put on a line of 16 across the zone, at right angles to those planes. As a check, the sums were repeated with lines of half as many, and with a Fourier series that is smoother from one line to the next, and on a coarser mesh of the interpolated bands, each time with other random shifts. That changes the given tables of Seebeck coefficients and conductivities by 2% or less, with a coefficient's size taken as at least 86 μV/K and at most 500. Any that it changes by over 5%, or doesn't give, is null, as is an axis's coefficient wherever its conductivity is. So is any mass or power factor that rests on one, or itself changes by over 10%, or whose best doping isn't settled.", "If the real crystal has a gap, even HSE06 may leave it too narrow or closed, since the structure was relaxed without one, which can move the bonds that set it.", "The undoped crystal's own electrons and holes change the coefficient by 10 μV/K or more up to 10²¹ per cm³ at 300 K, up to 10²¹ at 600 K and up to 10²¹ at 900 K, and the second set's often at heavier doping and lower temperature too. Those values hang on the overlap, and on giving electrons and holes the same relaxation time.", "The undoped values hang on the overlap, and the coefficient above all on the assumption that electrons and holes have the same relaxation time. At 300, 600 and 900 K the two sets disagree even in its sign, so the bands alone don't settle it.", "The highest power factor is sought among the dopings of 10¹⁷ to 10²¹ per cm³ that give the coefficient the carriers' own sign, and leave the Fermi level within 0.5 eV of the overlap. At 300, 600 and 900 K it is still rising at one of those limits. At 300, 600 and 900 K its coefficient is under 100 μV/K in size, so the carriers' own conduction of heat would leave a poor thermoelectric."]}, "run_times": {"this_property": ["r²SCAN+SOC single point with band energies, 22 runs (14 atoms, 144 k-points): from 19 s (bands at 4 k-points) to 3.5 min (bands at 88 k-points) on 16 vCPUs, summing to 30 min.", "Gaussian-process model of a hybrid's correction to the bands, 3 runs: 1 to 2 s each on 4 vCPUs (AMD EPYC), summing to 5 s.", "HSE06+SOC single point with band energies, 4 runs (14 atoms, 25 k-points, light settings): from 4.4 min (bands at 6 k-points) to 18 min (bands at 9 k-points) on 32 vCPUs, summing to 38 min.", "BoltzTraP2, band interpolation and Boltzmann transport, 4 runs (14 atoms, 23 bands): from 29 s to 61 s (both of those: 1,399 irreducible k-points) on 4 vCPUs (AMD EPYC), summing to 2.7 min.", "Together these used 29 vCPU-hours."]}}